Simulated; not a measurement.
{"formula": "CrMn2B6", "space_group": "Immm", "property": "magnetic ground state among collinear orders", "method": {"name": "r²SCAN", "program": "dft", "known_error": "On metals of V to Ni other than oxides and halides in our tests, it told rightly whether a magnet has a net moment or is an antiferromagnet in 82 of 96, made strong magnets' net moments 14% too large on average, and gave moments to 13 of 22 that have no magnetic order. Its competing phases and elements may have used any of our builds. Put on one zero, their energies agreed within 0.13 meV per atom in nine of ten, but about one magnetic run in fifty ended in another state."}, "notes": ["r²SCAN puts the magnetic metals Cr, Fe and Co too low in energy beside many of their compounds, so one that has been made can seem unstable, most of all where that element is among its competing phases."], "structure": {"cell": {"a": 2.766, "b": 4.92, "c": 9.7}, "sites": [["Cr", "2a", 0, 0, 0], ["Mn", "4j", 0.5, 0, 0.369], ["B", "4h", 0, 0.1792, 0.5], ["B", "8l", 0, 0.3195, 0.3222]], "relaxed_in": "r²SCAN", "starting_structure": "a calculated one from the Alexandria database"}, "values": {"magnetic_order": "none", "kind_of_order_is_decided_in_this_method": true, "net_moment_μB_per_formula_unit": 0.0}, "ground_state": {"method": "r²SCAN", "program": "dft", "energy_above_hull_meV_per_atom": 131}, "notes_on_the_results": {"notes": ["No lower state came from starting with parallel or opposed spins. The first, coarse run had moments, which died in the relaxation."]}}